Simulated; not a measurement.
{"material": "amorphous Si₈₅Al₉B₆ oxynitride with 62% N", "family": "silicate glasses and oxynitrides", "design": {"base": "Si", "second": "B", "second_percent": 6, "third": "Al", "third_percent": 9, "fourth": null, "fourth_percent": 0, "nitrogen": 62}, "nominal_atomic_percent": {"Al": 3.64, "B": 2.43, "N": 36.89, "O": 22.61, "Si": 34.42}, "method": "One cell of this glass, which learned potentials quenched from the melt and DFT then relaxed. One cell's values scatter about the glass's. Springs kept the hot anions from pairing. So fast a quench leaves more disorder than a real glass has, and the composition may really crystallise or unmix. VASP then calculated the cells in r²SCAN+rVV10 at one k-point, without spin. A cell counts as relaxed if no force is over 0.15 eV/Å. A learned potential proposes how the ions follow a strain or a field, and directions in which it slides are pinned. That can leave one cell's modulus a fifth too high. The moduli are Voigt's averages, an upper bound. Neighbours are counted within 1.32 times the cation's usual distance to its three nearest anions, and their means are over the cations. The mean bond length averages each kind of bond's median. The formation energy is from the elements' crystals and molecules, whose runs had their own cutoff and k-meshes, with no correction. The electrons' responses are plain r²SCAN's. The spectrum is of independent electrons on a finer mesh, with the empty bands raised by HSE06's shift. Tauc's line is fitted where α is 30,000 to 200,000 per cm, and no gap is given where it ends well below the cells' lowest transitions. The index is at 633 nm, from ε∞ in a finite field, with that spectrum's dispersion.", "check_against_measurements": {"summary": "Against measurements on dense films and bulk glasses of oxides and oxynitrides, this method's mean error, and its root-mean-square error in a change, were: density 1% low and 5% (45 cases); Young's modulus 18% low and 21% (29 cases); index 1% high and 3% (34 cases); dielectric constant κ 3% low and 37% (76 cases); Tauc gap 13% low and 23% (31 cases, and 1 with no value). Over amorphous materials of all sorts, they were 1% high and 2% for 50 bond lengths, and 1% high and 13% for 53 coordination numbers. No formation energy or thermal conductivity was compared.", "properties": {"density": {"bar": "met", "least_change_taken_as_resolved": "12%"}, "Young's modulus": {"bar": "missed, with an error in a change of 21% (23% among films), against a bar of 11% and 64% for predicting no change", "least_change_taken_as_resolved": "26%"}, "refractive index": {"bar": "missed, with an error in a change of 4.1% among films, against a bar of 3.5% and 19% for predicting no change", "least_change_taken_as_resolved": "7%"}, "dielectric constant κ": {"bar": "missed, with an error in a change of 37% (45% among films), against a bar of 15% and 90% for predicting no change", "least_change_taken_as_resolved": "57%"}, "Tauc gap": {"bar": "missed, with an error in a change of 23%, against a bar of 9% and 39% for predicting no change", "least_change_taken_as_resolved": "26%"}, "mean bond length": {"bar": "missed, with an error in a change of 2.7% among films, against a bar of 2% and 22% for predicting no change", "least_change_taken_as_resolved": "4%"}, "mean coordination number": {"bar": "missed, with an error in a change of 13% (15% among films), against a bar of 10% and 69% for predicting no change", "least_change_taken_as_resolved": "17%"}}}, "caution": "Some of these results are doubtful; see the notes after them.", "atoms_in_the_cell": {"Al": 4, "B": 3, "N": 37, "O": 23, "Si": 34}, "density_g_per_cm3": 2.838, "youngs_modulus_gpa": 173.331, "mean_coordination": 3.878, "mean_bond_length_angstrom": 1.694, "formation_energy_ev_per_atom": -1.695, "bulk_modulus_gpa": 126.81, "shear_modulus_gpa": 68.123, "failures": [], "structure_from_the_learned_potential": {"cubic_cell_side_angstrom": 10.514, "positions_angstrom": {"Al": [[1.175, 9.997, 1.64], [2.036, 0.754, 5.29], [5.871, 7.947, 0.25], [7.458, 2.166, 6.511]], "B": [[3.43, 8.695, 1.201], [4.91, 4.551, 3.657], [6.483, 8.729, 2.947]], "N": [[6.276, 6.458, 6.631], [3.419, 7.656, 2.198], [7.946, 5.324, 2.438], [2.971, 10.032, 1.225], [6.609, 1.322, 2.152], [8.125, 5.431, 10.226], [3.843, 5.492, 3.331], [2.484, 8.673, 7.57], [6.489, 7.575, 3.844], [0.049, 1.242, 9.952], [6.064, 3.734, 0.681], [4.984, 9.592, 6.151], [4.09, 6.6, 8.442], [6.05, 4.925, 4.433], [7.762, 8.644, 6.197], [1.347, 3.138, 0.439], [2.432, 9.444, 4.872], [6.667, 8.939, 1.542], [8.085, 0.185, 10.304], [9.854, 9.677, 8.171], [1.488, 6.884, 4.283], [4.066, 3.682, 8.904], [7.42, 0.549, 7.621], [0.53, 4.29, 5.704], [6.349, 1.521, 5.185], [8.62, 0.504, 3.899], [9.325, 3.438, 1.027], [0.571, 4.675, 2.813], [6.212, 9.819, 3.822], [5.567, 0.228, 10.238], [0.616, 1.601, 4.529], [0.116, 9.155, 0.461], [6.723, 7.648, 9.15], [2.936, 1.144, 9.448], [5.629, 6.299, 1.076], [1.745, 2.759, 7.96], [0.263, 5.791, 0.429]], "O": [[0.425, 9.506, 3.326], [9.429, 7.597, 9.634], [1.722, 7.474, 9.755], [6.118, 5.093, 8.829], [2.921, 5.274, 0.881], [6.607, 2.445, 9.028], [3.874, 7.37, 5.314], [0.189, 1.022, 2.008], [1.961, 5.339, 7.748], [4.031, 8.304, 10.39], [4.899, 3.337, 3.079], [4.249, 4.697, 6.47], [3.606, 1.361, 5.007], [6.802, 3.757, 6.743], [8.425, 6.17, 4.983], [9.195, 2.423, 6.376], [1.374, 0.412, 6.885], [0.146, 8.65, 5.959], [4.121, 1.937, 1.173], [10.177, 4.264, 8.702], [8.722, 6.417, 7.639], [4.551, 1.517, 7.306], [9.126, 3.384, 3.918]], "Si": [[5.477, 2.559, 1.793], [3.473, 8.798, 6.068], [3.244, 7.002, 3.863], [5.855, 4.845, 6.099], [0.901, 5.287, 4.364], [1.423, 4.725, 1.16], [6.947, 5.185, 0.99], [3.049, 7.831, 8.96], [3.915, 0.643, 0.229], [1.05, 8.553, 4.609], [9.313, 4.252, 2.568], [3.444, 2.236, 8.212], [7.204, 6.028, 3.841], [10.471, 2.202, 0.848], [8.386, 9.772, 7.279], [7.908, 6.914, 6.347], [9.725, 10.231, 9.889], [6.868, 0.839, 9.193], [1.486, 2.059, 9.523], [0.859, 4.158, 7.531], [7.004, 0.798, 3.793], [4.911, 0.878, 5.816], [10.158, 0.582, 3.598], [5.689, 3.696, 9.507], [5.768, 6.579, 8.251], [6.811, 0.031, 0.994], [10.104, 2.825, 5.14], [0.862, 9.474, 7.248], [8.179, 6.751, 9.16], [3.56, 5.044, 7.922], [0.273, 7.497, 10.464], [6.27, 8.827, 5.189], [9.636, 4.675, 10.237], [4.07, 6.089, 1.705]]}}, "structure_relaxed_by_dft": {"cubic_cell_side_angstrom": 10.505, "positions_angstrom": {"Al": [[1.182, 10.001, 1.645], [2.036, 0.754, 5.263], [5.87, 7.929, 0.26], [7.446, 2.159, 6.533]], "B": [[3.429, 8.691, 1.208], [4.894, 4.543, 3.668], [6.475, 8.725, 2.947]], "N": [[6.284, 6.456, 6.625], [3.416, 7.655, 2.201], [7.949, 5.325, 2.433], [2.977, 10.028, 1.224], [6.598, 1.324, 2.15], [8.116, 5.44, 10.219], [3.832, 5.491, 3.35], [2.48, 8.678, 7.578], [6.495, 7.57, 3.841], [0.054, 1.227, 9.954], [6.064, 3.729, 0.669], [4.98, 9.588, 6.149], [4.086, 6.605, 8.423], [6.054, 4.911, 4.421], [7.762, 8.634, 6.181], [1.333, 3.13, 0.448], [2.432, 9.429, 4.872], [6.66, 8.937, 1.543], [8.082, 0.181, 10.291], [9.858, 9.67, 8.166], [1.476, 6.884, 4.261], [4.064, 3.686, 8.88], [7.415, 0.531, 7.613], [0.517, 4.27, 5.707], [6.347, 1.526, 5.192], [8.602, 0.48, 3.908], [9.3, 3.433, 1.027], [0.573, 4.659, 2.807], [6.187, 9.818, 3.821], [5.565, 0.228, 10.224], [0.615, 1.603, 4.504], [0.126, 9.147, 0.472], [6.717, 7.659, 9.143], [2.933, 1.142, 9.427], [5.621, 6.288, 1.087], [1.736, 2.758, 7.959], [0.261, 5.786, 0.435]], "O": [[0.427, 9.503, 3.326], [9.412, 7.61, 9.654], [1.731, 7.466, 9.765], [6.116, 5.101, 8.824], [2.919, 5.262, 0.886], [6.595, 2.439, 9.006], [3.871, 7.365, 5.324], [0.168, 1.016, 2.007], [1.959, 5.337, 7.714], [4.041, 8.295, 10.382], [4.88, 3.341, 3.063], [4.256, 4.695, 6.452], [3.607, 1.36, 4.987], [6.82, 3.761, 6.744], [8.429, 6.156, 4.982], [9.184, 2.389, 6.377], [1.367, 0.42, 6.852], [0.143, 8.642, 5.955], [4.117, 1.943, 1.149], [10.168, 4.267, 8.702], [8.738, 6.437, 7.637], [4.543, 1.523, 7.291], [9.11, 3.379, 3.921]], "Si": [[5.47, 2.564, 1.783], [3.473, 8.794, 6.076], [3.234, 7.006, 3.869], [5.868, 4.839, 6.088], [0.91, 5.272, 4.36], [1.415, 4.717, 1.168], [6.943, 5.181, 0.988], [3.051, 7.83, 8.961], [3.913, 0.641, 0.215], [1.048, 8.542, 4.604], [9.308, 4.244, 2.569], [3.433, 2.239, 8.197], [7.209, 6.017, 3.838], [10.446, 2.198, 0.847], [8.396, 9.759, 7.261], [7.915, 6.911, 6.341], [9.722, 10.208, 9.887], [6.863, 0.833, 9.177], [1.482, 2.057, 9.522], [0.849, 4.153, 7.519], [6.988, 0.8, 3.792], [4.91, 0.877, 5.804], [10.139, 0.576, 3.595], [5.683, 3.697, 9.489], [5.767, 6.583, 8.242], [6.812, 0.033, 0.992], [10.09, 2.81, 5.14], [0.867, 9.47, 7.245], [8.175, 6.761, 9.156], [3.558, 5.046, 7.9], [0.275, 7.484, 10.466], [6.263, 8.816, 5.185], [9.62, 4.672, 10.233], [4.062, 6.074, 1.716]]}}, "notes_on_the_results": {"known_limit": "Over the 6 cells of amorphous Si₈₅Al₉B₆ oxynitride with 62% N, 2 of the 15 B atoms have only two neighbours. The learned potential's fast quench often leaves such atoms, so boron's coordination here, and the properties that depend on it, needn't be a real glass's."}, "run_times": ["melt and quench on the learned potential PET-MAD-S 1.6 (with VASP's single points, to correct its pressure), 6 runs (99 to 101 atoms): 5,025 to 6,547 s each on 4 vCPUs (AMD EPYC).", "r²SCAN+rVV10 relaxation in VASP, 6 runs (99 to 101 atoms): 244 to 641 s each on 16 vCPUs (AMD EPYC).", "r²SCAN response to a field in VASP, 4 runs (99 to 101 atoms): 540 to 1,094 s each on 16 vCPUs (AMD EPYC, Intel Xeon).", "r²SCAN+rVV10 force constants in VASP, 4 runs (99 to 101 atoms): 472 to 533 s each on 16 vCPUs (AMD EPYC).", "r²SCAN+rVV10 elastic constants in VASP, 6 runs (99 to 101 atoms): 588 to 836 s each on 16 vCPUs (AMD EPYC, Intel Xeon).", "HSE06 levels in VASP, 4 runs (99 to 101 atoms): 67 to 133 s each on 16 vCPUs (AMD EPYC).", "r²SCAN optical spectrum in VASP, 4 runs (99 to 101 atoms): 553 to 647 s each on 16 vCPUs (AMD EPYC, Intel Xeon)."]}